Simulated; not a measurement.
{"what": "Decomposition of NH3 in the gas", "formula": "H3N", "about": "The first step by which one uncharged molecule falls into two, in the gas, which competes with atomic layer deposition. Routes of several steps, chains of radicals, reactions between molecules and those on surfaces weren't searched, and any of them can be far faster. The molecule is a precursor, a co-reactant or a possible by-product of a cycle that deposits a conductor, and may never have been made. Formulas show which atoms are joined, and no multiple bonds.", "method": {"program": "The DFT code, in Gaussian basis sets, with all electrons and scalar relativity (X2C), but for the values that are marked as in plane waves.", "search": "The learned potential OrbMol-v2 searched each species' shapes, conformers and spins. It also ranked the breaking of every bond outside a ring, and the usual eliminations, in which an atom or group moves through a ring of up to six to another that then leaves. It sought the saddles of up to six with low products. DFT followed the loss of each ligand from a metal, and what the potential found likeliest of the rest. Retro-ene steps, those that break two bonds of a ring, and most within one alkyl group weren't searched.", "structures": "The lowest few forms of each low spin, and the saddles, were relaxed in PBE0-D3(BJ), which also gave the harmonic vibrations. That used x2c-TZVPPall on C and H, and the energies' basis on other atoms.", "energies": "Single points on those structures, each with a search for lower electronic states, in x2c-TZVPPall (quadruple zeta from K on) with added diffuse functions, and with no counterpoise correction. Open shells are unrestricted, and so is a singlet where that lowers it. Each species has the spin that is lowest in ωB97M-V, which is the main method, and a saddle has the molecule's. ωB97M(2) is a double hybrid, which can fail badly for a partly filled d shell.", "CCSD(T)": "On restricted Hartree–Fock orbitals, in x2c-TZVPPall, plus MP2's change on going to x2c-QZVPPall with added diffuse functions. Hf to Hg instead have cc-pwCVTZ-PP and cc-pwCVQZ-PP, with core potentials. The valence is correlated, with any shells just under it. It isn't extrapolated to a complete basis.", "plane_waves": "Four functionals that are used on metals' surfaces are shown for comparison, and enter no rate. They are PAW single points on the same structures and spins, with 10 Å or more between periodic images, and cutoffs centred on 510 or 570 eV. RPBE has no dispersion, and optB88-vdW is close kin to rev-vdW-DF2, so their agreement shows little.", "thermal_terms": "An ideal gas of rigid rotors with unscaled harmonic vibrations, in one conformer. The entropy of modes under about 100 cm⁻¹ is damped by Grimme's formula. All the methods share these terms, and the spin–orbit shift.", "charges_and_bond_orders": "Intrinsic charges come from the DFT code's own form of intrinsic atomic orbitals, and bond orders are Wiberg–Mayer indices in similar orbitals.", "rates": "A channel with a saddle has transition-state theory's rate, with no tunnelling. One without is a rough ceiling, as no path was calculated: the equilibrium constant, times the rate at which its products would rejoin at every collision of hard spheres 5 Å across. That ceiling and kT/h cap every channel. A barrier to rejoining, a change of spin or the need to line up can make the real rate lower by powers of ten. Each is then slowed to 100 Pa of N2 by Lindemann and Hinshelwood's formula, with strong collisions and harmonic states. They're forward rates alone, and an error of 10 kJ/mol changes one 8-fold at 300 °C. The shared entropies' error can be tenfold too, and isn't in the spread."}, "check_against_measurements": "On 36 measured main-group bond enthalpies (nearly all to H, halogens or alkyls, and none of them to Ga or In), ωB97M-V is off by a mean of 10 kJ/mol (3.1%), and passes the marks that were set beforehand. Those had too few cases like this molecule's fastest channel to check it. Against 5 measured rates of silanes' and aluminium alkyls' eliminations at high pressure, the rates were off by a mean factor of 18.1 in ωB97M-V, 19.8 in PBE0-D3(BJ) and 86.0 in r²SCAN-D4. As free-energy barriers, in ωB97M-V, 8 differences between them of over 0.2 eV (0.68 on average) were 29% off, and 100% had the right sign. So ωB97M-V missed our pass mark (tenfold, with differences under 50% off and 85% right in sign). No transition metal's rate was checked, nor the slowing at low pressure.", "searched": {"starts_of_the_molecule": 16, "channels_ranked_by_the_learned_potential": 1, "saddles_sought": 0, "saddles_that_it_found": 0}, "channels": [{"reaction": "NH3 → NH2 + H", "how": "a covalent bond breaks", "products_less_the_molecule": {"enthalpy_at_298_K_kJ_per_mol": {"ωB97M-V": 448.1, "PBE0-D3(BJ)": 435.4, "r²SCAN-D4": 430.3, "ωB97M(2)": 450.0, "CCSD(T)": 445.8}, "agreement": "They agree on its sign, and span 20 kJ/mol, or 4% of ωB97M-V's.", "the_same_in_plane_waves": {"rev-vdW-DF2": 451.1, "r²SCAN+rVV10": 430.2, "optB88-vdW": 443.2, "RPBE": 425.1}, "PBE0-D3(BJ)_entropy_at_298_K_and_1_bar_J_per_mol_K": 117}, "ceiling_on_the_forward_rate_at_300_°C": {"log10_per_s_in_100_Pa_of_N2": {"ωB97M-V": -29.6, "PBE0-D3(BJ)": -28.5, "r²SCAN-D4": -28.1, "ωB97M(2)": -29.8, "CCSD(T)": -29.4}, "in_ωB97M-V": {"at_high_pressure": {"log10_per_s": -24.0, "Arrhenius_energy_kJ_per_mol": 450, "log10_of_the_prefactor_per_s": 17.0}, "log10_of_the_share_of_10_Pa_of_this_reactant_that_this_step_alone_would_split_at_equilibrium": -15.3}}}], "these_channels_together": {"conditions": "10 Pa of the vapour in 100 Pa of N2. In ωB97M-V at 300 °C the fastest is NH3 → NH2 + H, which has only a ceiling. It's for single molecules, with no oligomer counted.", "fastest_of_them_at_300_°C": "the same in every method", "log10_of_the_ceiling_on_the_forward_rate_per_s": {"100 °C": {"ωB97M-V": -51.3, "PBE0-D3(BJ)": -49.6, "r²SCAN-D4": -48.9, "ωB97M(2)": -51.6, "CCSD(T)": -51.0}, "200 °C": {"ωB97M-V": -38.2, "PBE0-D3(BJ)": -36.8, "r²SCAN-D4": -36.3, "ωB97M(2)": -38.4, "CCSD(T)": -37.9}, "300 °C": {"ωB97M-V": -29.6, "PBE0-D3(BJ)": -28.5, "r²SCAN-D4": -28.1, "ωB97M(2)": -29.8, "CCSD(T)": -29.4}, "400 °C": {"ωB97M-V": -23.7, "PBE0-D3(BJ)": -22.7, "r²SCAN-D4": -22.3, "ωB97M(2)": -23.8, "CCSD(T)": -23.5}}, "spread_across_methods_in_powers_of_ten": {"100 °C": 2.7, "200 °C": 2.1, "300 °C": 1.7, "400 °C": 1.5}, "°C_at_which_the_ceiling_on_the_forward_rate_reaches_0.01_per_s": {"ωB97M-V": "over 800", "PBE0-D3(BJ)": "over 800", "r²SCAN-D4": "over 800", "ωB97M(2)": "over 800", "CCSD(T)": "over 800"}, "°C_at_which_NH3 → NH2 + H_alone_would_split_1%_of_10_Pa_of_its_reactant_at_equilibrium": {"ωB97M-V": "over 800", "PBE0-D3(BJ)": "over 800", "r²SCAN-D4": "over 800", "ωB97M(2)": "over 800", "CCSD(T)": "over 800"}}, "species": [{"species": "NH3", "spin_in_ωB97M-V": "singlet", "in_PBE0-D3(BJ)": {"bond_lengths_Å": {"N–H": [1.01]}, "dipole_moment_D": 1.52, "highest_filled_level_eV": -7.71, "orbital_gap_eV": 7.44, "zero_point_energy_kJ_per_mol": 90.6, "entropy_at_298_K_J_per_mol_K": 192, "atoms_Å": "N 0.000 0.000 0.000; H 0.596 0.216 -0.789; H -0.093 -1.007 0.032; H -0.916 0.374 -0.212"}}, {"species": "H", "spin_in_ωB97M-V": "doublet"}, {"species": "NH2", "spin_in_ωB97M-V": "doublet", "in_PBE0-D3(BJ)": {"bond_lengths_Å": {"N–H": [1.03]}, "atoms_Å": "N 0.000 0.000 0.000; H 0.646 0.150 -0.782; H -0.129 -1.017 0.002"}}], "relaxed_again_in_plane_waves": {"method": "From the same search, relaxed in rev-vdW-DF2 with the spin held, and with vibrations by finite differences. Its entropy is harmonic, at 1 bar, with softer modes raised to 50 cm⁻¹.", "species": [{"species": "NH3", "in_rev-vdW-DF2": {"spin": "singlet", "entropy_at_298_K_J_per_mol_K": 193, "wavenumbers_cm⁻¹_(imaginary_as_negative)": "1016 1619 1620 3367 3489 3490"}}]}, "run_times": ["search over shapes, conformers and spins, with the learned potential OrbMol-v2, 2 runs (3 to 4 atoms): 10 to 11 s each on 4 vCPUs (AMD EPYC).", "rev-vdW-DF2 relaxations and vibrations in plane waves, in the DFT code (4 atoms): 125 s on 8 vCPUs (AMD EPYC).", "single points in four functionals in plane waves, in the DFT code, 4 runs (1 to 4 atoms): 42 to 71 s each on 8 vCPUs (AMD EPYC).", "PBE0-D3(BJ) relaxations and vibrations, in the DFT code, 3 runs (1 to 4 atoms): 3 to 13 s each on 4 vCPUs (AMD EPYC).", "single points in four functionals, with PBE0's charges and bond orders, in the DFT code, 3 runs (1 to 4 atoms): 4 to 9 s each on 4 vCPUs (AMD EPYC).", "survey of the ways to fall apart, with the learned potential OrbMol-v2 (4 atoms): 31 s on 4 vCPUs (AMD EPYC).", "CCSD(T) in a triple-zeta basis, and MP2 in a quadruple-zeta one, in the DFT code, 3 runs (1 to 4 atoms): 2 to 5 s each on 4 vCPUs (AMD EPYC)."]}